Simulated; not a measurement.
{"formula": "C8H14O12Zn", "space_group": "P-1", "property": "electric field gradients and quadrupole couplings", "method": {"name": "r²SCAN+rVV10", "program": "dft", "known_error": "In our tests on 74 crystals, 83 quadrupole couplings of various elements lay typically 10% from the measured ones, and within 25% four times in five, though small ones can be far off."}, "notes": ["The gradients are for atoms at rest. Vzz is the tensor's principal value of largest size. A coupling is the size of eQVzz/h, for the isotope's tabulated quadrupole moment Q (Stone, IAEA, INDC(NDS)-0833, 2021). A site's number counts its element's sites in the structure's order.", "Our tests had no ²H. Where water or a CH₃, NH₃ or NH₄ group turns, a measured coupling is an average, and can be far smaller.", "The remaining notes are on the crystal's structure and ground state.", "In a crystal of molecules, the gap in r²SCAN+rVV10 was typically 35 to 45% narrower than by G₀W₀ in our tests."], "caution": "Some of these results are doubtful; see the notes after them.", "values": {"sites": {"Zn": {"Vzz_1e21_V_per_m2": -2.75, "asymmetry": 0.8, "Vzz_axis": "towards a neighbouring O", "isotope": "67Zn", "quadrupole_coupling_size_MHz": 8.11, "highest_NQR_line_MHz": 2.22}, "H1": {"Vzz_1e21_V_per_m2": 2.67, "asymmetry": 0.08, "isotope": "2H", "quadrupole_coupling_size_MHz": 0.184, "highest_NQR_line_MHz": 0.142}, "H2": {"Vzz_1e21_V_per_m2": 3.52, "asymmetry": 0.13, "isotope": "2H", "quadrupole_coupling_size_MHz": 0.243, "highest_NQR_line_MHz": 0.19}, "H3": {"Vzz_1e21_V_per_m2": 1.27, "asymmetry": 0.33, "isotope": "2H", "quadrupole_coupling_size_MHz": 0.088, "highest_NQR_line_MHz": 0.073}, "H4": {"Vzz_1e21_V_per_m2": 3.58, "asymmetry": 0.1, "isotope": "2H", "quadrupole_coupling_size_MHz": 0.247, "highest_NQR_line_MHz": 0.192}, "H5": {"Vzz_1e21_V_per_m2": 3.81, "asymmetry": 0.12, "isotope": "2H", "quadrupole_coupling_size_MHz": 0.263, "highest_NQR_line_MHz": 0.205}, "H6": {"Vzz_1e21_V_per_m2": 2.8, "asymmetry": 0.07, "isotope": "2H", "quadrupole_coupling_size_MHz": 0.194, "highest_NQR_line_MHz": 0.149}, "H7": {"Vzz_1e21_V_per_m2": 3.36, "asymmetry": 0.12, "isotope": "2H", "quadrupole_coupling_size_MHz": 0.232, "highest_NQR_line_MHz": 0.181}, "C1": {"Vzz_1e21_V_per_m2": 3.61, "asymmetry": 0.34}, "C2": {"Vzz_1e21_V_per_m2": 3.28, "asymmetry": 0.59}, "C3": {"Vzz_1e21_V_per_m2": 3.59, "asymmetry": 0.62}, "C4": {"Vzz_1e21_V_per_m2": 3.22, "asymmetry": 0.47}, "O1": {"Vzz_1e21_V_per_m2": -11.5, "asymmetry": 0.72, "isotope": "17O", "quadrupole_coupling_size_MHz": 7.12, "highest_NQR_line_MHz": 1.97}, "O2": {"Vzz_1e21_V_per_m2": -14.9, "asymmetry": 0.22, "isotope": "17O", "quadrupole_coupling_size_MHz": 9.25, "highest_NQR_line_MHz": 2.75}, "O3": {"Vzz_1e21_V_per_m2": -10.8, "asymmetry": 0.84, "isotope": "17O", "quadrupole_coupling_size_MHz": 6.66, "highest_NQR_line_MHz": 1.81}, "O4": {"Vzz_1e21_V_per_m2": -13.9, "asymmetry": 0.71, "isotope": "17O", "quadrupole_coupling_size_MHz": 8.58, "highest_NQR_line_MHz": 2.38}, "O5": {"Vzz_1e21_V_per_m2": -12.5, "asymmetry": 0.83, "isotope": "17O", "quadrupole_coupling_size_MHz": 7.75, "highest_NQR_line_MHz": 2.11}, "O6": {"Vzz_1e21_V_per_m2": 11.4, "asymmetry": 0.13, "isotope": "17O", "quadrupole_coupling_size_MHz": 7.07, "highest_NQR_line_MHz": 2.11}}}, "structure": {"cell": {"a": 5.057, "b": 7.168, "c": 8.992, "alpha": 106.27, "beta": 106.88, "gamma": 90.07}, "sites": [["Zn", "1a", 0, 0, 0], ["H", "2i", 0.2108, 0.7489, 0.2972], ["H", "2i", 0.2068, 0.3474, 0.0177], ["H", "2i", 0.2868, 0.3863, 0.5409], ["H", "2i", 0.3387, 0.7346, 0.0262], ["H", "2i", 0.294, 0.3143, 0.1912], ["H", "2i", 0.3565, 0.9151, 0.5756], ["H", "2i", 0.5168, 0.9295, 0.1358], ["C", "2i", 0.0267, 0.8261, 0.6551], ["C", "2i", 0.0811, 0.7261, 0.369], ["C", "2i", 0.1646, 0.4134, 0.7317], ["C", "2i", 0.1627, 0.8226, 0.5282], ["O", "2i", 0.146, 0.9401, 0.7947], ["O", "2i", 0.1933, 0.4856, 0.878], ["O", "2i", 0.1966, 0.2787, 0.3782], ["O", "2i", 0.2569, 0.2496, 0.0757], ["O", "2i", 0.3364, 0.8565, 0.1088], ["O", "2i", 0.3433, 0.4613, 0.6665]], "relaxed_in": "r²SCAN+rVV10", "starting_structure": "a measured one from the Crystallography Open Database"}, "ground_state": {"method": "r²SCAN+rVV10", "program": "dft", "energy_above_hull_meV_per_atom": 120, "magnetic_order": "none"}, "notes_on_the_results": {"notes": ["Where the asymmetry is near 1, Vzz's sign and axis say little.", "The remaining notes are on the crystal's structure and ground state.", "Its volume ends 7% smaller than in the measured structure from which it began. The calculation leaves out thermal and zero-point expansion."]}, "run_times": {"this_property": ["r²SCAN+rVV10 single point with electric field gradients (35 atoms, 144 k-points): 8 s on 16 vCPUs (AMD EPYC)."]}}